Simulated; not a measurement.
{"formula": "Cu2AlBSe4", "space_group": "I-4", "property": "Bader charges", "method": {"name": "r²SCAN, with Bader's analysis of the density", "program": "our DFT code", "known_error": "In our tests on over 100 crystals, our DFT code's and VASP's mean charges of an element differed by 0.01 e in the median, and by about 0.3 e at most, in perchlorates, where our DFT code's match a calculation with all the electrons."}, "notes": ["A Bader charge is not an oxidation state: in a salt it's usually smaller, and in an alloy it also counts how the atoms share the space.", "Our own script averages the atoms' charges, and gives any maximum of the density on a bond between two like atoms of a non-metal or metalloid to those atoms.", "The remaining notes are on the crystal's structure and ground state.", "r²SCAN puts Cu's and Ag's filled d levels too high, so such a compound's gap is typically 0.6 to 1.1 eV too narrow, and can close."], "values": {"mean_charges_e": {"Cu": 0.41, "Al": 2.2, "B": 0.81, "Se": -0.96}, "mean_basin_volumes_Å3": {"Cu": 14.9, "Al": 6.3, "B": 7.1, "Se": 27.6}}, "structure": {"cell": {"a": 5.424, "c": 10.442}, "sites": [["Cu", "2a", 0, 0, 0], ["Cu", "2c", 0, 0.5, 0.25], ["Al", "2b", 0, 0, 0.5], ["B", "2d", 0, 0.5, 0.75], ["Se", "8g", 0.222, 0.2754, 0.8645]], "relaxed_in": "r²SCAN", "starting_structure": "a calculated one from the Open Quantum Materials Database"}, "ground_state": {"method": "r²SCAN", "program": "our DFT code", "energy_above_hull_meV_per_atom": 35, "magnetic_order": "none"}, "run_times": {"this_property": ["Our DFT code, r²SCAN single point with Bader charges (8 atoms, 245 k-points): 20 s on 4 vCPUs (AMD EPYC)."]}}